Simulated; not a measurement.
{"material": "A free film of antipolar orthorhombic (Pbca) ZrO2 with (211) faces, 5 layers of cations thick, at its crystal's own lattice, with 3 × (HF taken up) on each face of the cell", "series": ["A free film of antipolar orthorhombic (Pbca) ZrO2 with (211) faces, 5 layers of cations thick, at its crystal's own lattice, with both faces ended alike. What changes is the ending.", "A free film of a compound in the phase antipolar orthorhombic (Pbca) with (211) faces, 5 layers of cations thick, at its crystal's own lattice, with 3 × (HF taken up) on each face of the cell. What changes is the compound."], "method": "Plane-wave PAW DFT in VASP 6.6.1, with static nuclei and a 600 eV cutoff, on a neutral periodic film of Zr40O80F6H6 with 14 Å of vacuum and a dipole correction. It was cut from the crystal's r²SCAN+rVV10 structure (indexed on a cell of 10.068, 5.263 and 5.085 Å at 90.0°, 90.0° and 90.0°), with a face of 7.318 × 12.447 Å at 88.8°. Energies are on a 1×1 k-mesh that is shifted off Γ. Levels are on a 2×2 one with Γ, which can miss a band's edge, and so are HSE06's energies, as differences from r²SCAN+rVV10's. One-shot HSE06 is HSE06's energy and levels on r²SCAN+rVV10's orbitals, without self-consistency. There is no vibrational energy, substrate or electrode. The learned potential PET-MAD, with an electrostatic term of ours, relaxed 673 arrangements of a face on 1 cut of the crystal, with the inside held, and then 48 whole films. It also relaxed 2 starts made from the forms that like films take at another thickness or strain, in a smaller cell or in a like compound. With steps from PET-MAD, r²SCAN+rVV10 relaxed 5 structures, and this is the lowest that keeps the phase. The others ended +0.07, +0.12, +0.15 and +0.23 eV from it. No larger cell was searched, and no other phase unless this film or a like one fell into it. Every atom was free, with no symmetry. The other functionals' values are single points on that structure and on its crystal's. By our own marks, a film keeps its phase if at most a twentieth of its middle layers' bonds break, as few are new, and as vectors they lie within 0.35 Å of the crystal's on average. A bond that moves by over 1.2 Å counts as broken.", "known_errors": ["We have no measured energy for this sort of ending.", "The crystals' ionisation energies in HSE06, one-shot or self-consistent, against 9 from photoemission on oxides and GaN: 7% off on average (our mark is 10%), and 3 are too large in size; the changes between them are 71% off (mark 50%), and 24 of 27 go the right way. This missed our marks.", "A search with twice the effort, from another seed, found a lower form, by over 0.02 J/m², in 3 of 34 films with an ending or moved ions that keep their phase. The largest gain was 0.09 J/m², or 8% of their mean surface energy.", "The records give the forms so found, but a film with no such start may have missed as much.", "With hydrogen on the faces, the levels depend on which of several nearly tied arrangements is lowest. In 33 of our first 94 watered films with several forms, those within 0.1 eV of each other differed by over 0.5 eV in the vacuum's step, and by up to 1.9 eV, or 30% of an ionisation energy.", "In PBEsol, Quantum ESPRESSO's energies for each area differ from VASP's by 1.1% on average, in 82 of our bare films.", "On average over the 319 of our bare ZrO2 films that had both, one-shot HSE06 differs from self-consistent HSE06 by 0.2% in the energy for each area, +0.05 eV (+0.6%) in the ionisation energy and +0.12 eV (+2.4%) in the gap."], "thickness_at_the_crystal's_density_nm": 1.48, "r²SCAN+rVV10_phase": "Of the 106 bonds that its middle has as cut, it has broken 0, and it has made 0 new. As vectors they lie 0.03 Å from the crystal's. The coordination there is 6.8. So it keeps its phase.", "energies": {"about": "The film's energy over that of its crystal and the gases, for the area of its two faces, so it's their mean. The cell takes up 6 HF, as free molecules at 0 K.", "surface_energy_J_per_m2": {"r²SCAN+rVV10": 0.363, "r²SCAN": 0.193, "PBEsol": 0.215, "LDA": 0.253, "one-shot HSE06": 0.208, "spread_as_percent_of_the_main_value": 47}, "the_compound's_usual_phase": "monoclinic (P2₁/c)", "the_film's_energy_over_that_phase's_crystal_and_the_gases_meV_per_cation": {"r²SCAN+rVV10": 124.1, "r²SCAN": 94.6, "PBEsol": 102.2, "LDA": 98.3, "one-shot HSE06": 113.6}, "its_own_crystal's_part_of_that_meV_per_cation": {"r²SCAN+rVV10": 21.0, "r²SCAN": 39.8, "PBEsol": 41.0, "LDA": 26.4, "one-shot HSE06": 54.5}, "coverage": "3.29 × (HF taken up) per nm²", "energy_of_the_change_from_the_bare_film_eV": {"for": "each (HF taken up)", "r²SCAN+rVV10": -2.126, "r²SCAN": -1.991, "PBEsol": -1.852, "LDA": -2.239, "one-shot HSE06": -1.779, "methods_agree_on_the_sign": "yes"}}, "r²SCAN+rVV10_stress": {"about": "The film's stress beyond its crystal's, as the mean of its two faces. It's positive where a face would shrink, and x is along the cell's first axis.", "surface_stress_N_per_m": {"xx": 2.89, "yy": 2.69, "xy": -0.55}}, "levels_eV": {"the_top's_vacuum_over_the_bottom's": {"r²SCAN+rVV10": 0.0, "r²SCAN": 0.0, "PBEsol": 0.0, "LDA": 0.0}, "about_the_edges": "Against the vacuum beside each face. The film's own edges are its last filled and first empty levels, wherever in the film they lie. The crystal's edges are those of the bulk, placed by the mean potential at the middle layers' cations, so they leave out surface states and confinement.", "the_film's_own_edges": {"r²SCAN+rVV10": {"top": {"ionisation_energy": 7.16, "electron_affinity": 2.76}, "bottom": {"ionisation_energy": 7.16, "electron_affinity": 2.76}, "gap": 4.41}, "one-shot HSE06": {"top": {"ionisation_energy": 7.92, "electron_affinity": 2.29}, "bottom": {"ionisation_energy": 7.92, "electron_affinity": 2.29}, "gap": 5.63}}, "the_crystal's_edges": {"r²SCAN+rVV10": {"top": {"ionisation_energy": 7.17, "electron_affinity": 2.83}, "bottom": {"ionisation_energy": 7.17, "electron_affinity": 2.83}, "gap": 4.34}, "one-shot HSE06": {"top": {"ionisation_energy": 7.92, "electron_affinity": 2.37}, "bottom": {"ionisation_energy": 7.92, "electron_affinity": 2.37}, "gap": 5.55}}, "change_in_the_crystal's_ionisation_energy_from_the_bare_film_as_the_faces'_mean": {"r²SCAN+rVV10": -0.25, "one-shot HSE06": -0.25, "methods_agree_on_the_sign": "yes"}}, "r²SCAN+rVV10_structure": {"about": "Coordinations are Hoppe's effective ones, with their weighted bond lengths. An anion's charge is Bader's, with its hydrogens'. A face's anions are those down to 1.2 Å under its outer layer of cations.", "space_group_within_0.05_A": "P-1", "its_cut_leaves_two_like_faces": true, "the_crystal": {"coordination": 6.8, "bond_A": 2.151, "bader_charge_e": 2.68, "anions": ["8 O on 3 cations at 2.12 Å, -1.34 e", "8 O on 4 cations at 2.19 Å, -1.35 e"]}, "layers_of_cations_from_the_top": {"coordination": [6.4, 6.8, 6.8, 6.8, 6.4], "bond_A": [2.144, 2.151, 2.15, 2.151, 2.143], "bader_charge_e": [2.68, 2.68, 2.68, 2.68, 2.68]}, "spacings_between_them_A": [2.963, 2.956, 2.956, 2.963], "their_changes_from_the_crystal's_percent": [0.1, -0.1, -0.1, 0.1], "each_face's_anions_and_any_foreign_ones_inside": {"top": ["1 F on 1 cation at 2.02 Å, -0.76 e", "2 F on 2 cations at 2.20 Å, -0.78 e", "8 O on 3 cations at 2.15 Å, -1.31 e", "4 O on 4 cations at 2.19 Å, -1.34 e", "3 OH on 2 cations at 2.20 Å, -0.69 e"], "bottom": ["1 F on 1 cation at 2.02 Å, -0.76 e", "2 F on 2 cations at 2.20 Å, -0.78 e", "8 O on 3 cations at 2.15 Å, -1.31 e", "4 O on 4 cations at 2.19 Å, -1.34 e", "3 OH on 2 cations at 2.20 Å, -0.69 e"]}, "cell_A": [[7.318, 0.0, 0.0], [0.251, 12.445, 0.0], [0.0, 0.0, 30.2]], "fractional_positions": {"H": "0.2716 0.4808 0.7674; 0.4808 0.0349 0.7551; 0.7654 0.9596 0.7512; 0.4148 0.8042 0.2488; 0.6991 0.7289 0.2449; 0.9090 0.2831 0.2326", "F": "0.5136 0.9018 0.7604; 0.9829 0.6196 0.7437; 0.6852 0.4801 0.7237; 0.4951 0.2837 0.2763; 0.1975 0.1441 0.2563; 0.6664 0.8620 0.2395", "O": "0.3373 0.4921 0.7403; 0.4851 0.1015 0.7379; 0.8578 0.9926 0.7326; 0.7337 0.2678 0.7239; 0.2288 0.7598 0.7200; 0.2268 0.2843 0.7186; 0.7475 0.7821 0.7147; 0.2292 0.9622 0.7053; 0.0134 0.4939 0.6814; 0.4967 0.6682 0.6808; 0.9789 0.1614 0.6767; 0.4751 0.2043 0.6659; 0.6052 0.9650 0.6658; 0.9909 0.7021 0.6647; 0.3956 0.4555 0.6581; 0.7424 0.3561 0.6497; 0.9824 0.9172 0.6399; 0.3609 0.8237 0.6317; 0.1142 0.3139 0.6295; 0.2388 0.0867 0.6269; 0.7256 0.5831 0.6268; 0.7309 0.1175 0.6198; 0.2297 0.6100 0.6196; 0.7286 0.7798 0.6060; 0.4779 0.3299 0.5854; 0.9808 0.4994 0.5795; 0.4696 0.9951 0.5764; 0.4781 0.5305 0.5698; 0.9647 0.0231 0.5691; 0.1012 0.7878 0.5662; 0.8550 0.2872 0.5637; 0.2227 0.1882 0.5553; 0.4679 0.7468 0.5423; 0.8403 0.6491 0.5328; 0.5994 0.1468 0.5316; 0.7244 0.9123 0.5301; 0.2108 0.4087 0.5284; 0.2213 0.9424 0.5213; 0.7133 0.4382 0.5185; 0.2133 0.6074 0.5090; 0.9664 0.1564 0.4910; 0.4664 0.3255 0.4814; 0.9584 0.8214 0.4787; 0.9689 0.3550 0.4715; 0.4553 0.8516 0.4699; 0.5803 0.6170 0.4684; 0.3393 0.1146 0.4671; 0.7118 0.0171 0.4577; 0.9571 0.5755 0.4447; 0.3246 0.4765 0.4363; 0.0786 0.9759 0.4338; 0.2151 0.7407 0.4308; 0.7017 0.2333 0.4302; 0.7103 0.7687 0.4236; 0.1990 0.2643 0.4205; 0.7018 0.4339 0.4145; 0.4513 0.9841 0.3940; 0.9502 0.1538 0.3803; 0.4489 0.6463 0.3801; 0.4543 0.1807 0.3732; 0.9411 0.6772 0.3731; 0.0655 0.4499 0.3705; 0.8191 0.9400 0.3683; 0.1976 0.8467 0.3601; 0.4372 0.4079 0.3503; 0.7843 0.3083 0.3419; 0.1892 0.0618 0.3352; 0.5750 0.7987 0.3342; 0.7049 0.5595 0.3341; 0.2009 0.6025 0.3233; 0.6834 0.0956 0.3191; 0.1666 0.2699 0.3185; 0.9508 0.8017 0.2947; 0.4327 0.9816 0.2854; 0.9531 0.4796 0.2813; 0.9513 0.0040 0.2800; 0.4463 0.4961 0.2761; 0.3223 0.7712 0.2674; 0.6948 0.6623 0.2621; 0.8429 0.2718 0.2596", "Zr": "0.4884 0.3543 0.7030; 0.0061 0.8549 0.7003; 0.4700 0.8397 0.6995; 0.7752 0.6235 0.6947; 0.2548 0.1210 0.6941; 0.2233 0.6035 0.6930; 0.7131 0.1124 0.6919; 0.9642 0.3375 0.6912; 0.4927 0.6820 0.6047; 0.9924 0.1781 0.6014; 0.7369 0.9426 0.6013; 0.2462 0.4409 0.5996; 0.9624 0.6677 0.5960; 0.4620 0.1695 0.5945; 0.2114 0.9291 0.5933; 0.7084 0.4310 0.5920; 0.9816 0.5066 0.5057; 0.4840 0.0054 0.5043; 0.2325 0.7699 0.5013; 0.7336 0.2688 0.5004; 0.4459 0.4949 0.4996; 0.9471 0.9939 0.4986; 0.6956 0.7584 0.4957; 0.1980 0.2571 0.4943; 0.4714 0.3328 0.4079; 0.9686 0.8346 0.4067; 0.7178 0.5943 0.4055; 0.2174 0.0960 0.4039; 0.9337 0.3228 0.4003; 0.4431 0.8212 0.3987; 0.1874 0.5857 0.3985; 0.6871 0.0819 0.3953; 0.2156 0.4264 0.3087; 0.4668 0.6513 0.3081; 0.9567 0.1603 0.3070; 0.9251 0.6429 0.3059; 0.4050 0.1403 0.3053; 0.7104 0.9240 0.3005; 0.1742 0.9090 0.2997; 0.6918 0.4096 0.2969"}}, "run_times": ["a crystal's r²SCAN+rVV10 relaxation in VASP, with steps from PET-MAD, 2 runs (12 to 24 atoms): 274 to 554 s each on 16 vCPUs (AMD EPYC).", "a search of the faces with the learned potential PET-MAD, 5 runs (120 to 132 atoms): 592 to 1,321 s each on 16 vCPUs (AMD EPYC, Intel Xeon).", "a film's r²SCAN+rVV10 relaxation in VASP, with steps from PET-MAD, 6 runs (120 to 132 atoms): 1,070 to 2,058 s each on 32 vCPUs (AMD EPYC, Intel Xeon).", "relaxations with the learned potential PET-MAD, 4 runs (120 to 132 atoms): 54 to 107 s each on 8 vCPUs (AMD EPYC, Intel Xeon).", "a film's single points in VASP, in r²SCAN+rVV10, r²SCAN, PBEsol and the LDA, with Bader's charges by critic2, 2 runs (120 to 132 atoms): 2,726 to 3,257 s each on 32 vCPUs (Intel Xeon).", "a film's one-shot HSE06 single point in VASP, after one in r²SCAN+rVV10, 2 runs (120 to 132 atoms): 7,432 to 8,038 s each on 32 vCPUs (AMD EPYC).", "a crystal's single points in VASP, in r²SCAN+rVV10, r²SCAN, PBEsol and the LDA, with Bader's charges by critic2 (24 atoms): 391 s on 8 vCPUs (AMD EPYC).", "a crystal's one-shot HSE06 single point in VASP, after one in r²SCAN+rVV10, 2 runs (24 atoms): 330 to 955 s each on 16 vCPUs (AMD EPYC).", "a crystal's single points in VASP, in r²SCAN+rVV10, r²SCAN, PBEsol and the LDA, with Bader's charges by critic2, 2 runs (12 to 24 atoms): 179 to 523 s each on 16 vCPUs (AMD EPYC).", "a crystal's one-shot HSE06 single point in VASP, after one in r²SCAN+rVV10 (12 atoms): 197 s on 8 vCPUs (AMD EPYC).", "a molecule's r²SCAN+rVV10 relaxation in VASP, and its single points in the other functionals (2 atoms): 496 s on 16 vCPUs (AMD EPYC)."]}